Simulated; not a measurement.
{"material": "BiInO₃/K₀.₅Ag₀.₅NbO₃ on NdScO₃(001)", "family": "junctions of perovskite oxides", "design": {"substrate": "NdScO3", "face": "001", "first": "BiInO3", "second": "K0.5Ag0.5NbO3"}, "junction": "BiInO₃/K₀.₅Ag₀.₅NbO₃ on NdScO₃(001)", "structure": "perovskite", "substrate": "NdScO₃", "face": "(001)", "method": {"program": "dft", "version": "0.2.0 for most permittivities and relaxations of superlattices", "settings": "PAW at 520 eV. Each layer is relaxed in r²SCAN as a strained bulk crystal. Its band edges are those of a dielectric-dependent hybrid, which is PBE0 with its share of exact exchange set once to the inverse of the layer's electronic permittivity in r²SCAN. r²SCAN adds the shifts from a finer k-mesh and from spin–orbit coupling. The potentials at the atoms of an r²SCAN superlattice line up the two layers, whose middles are held while the interfaces relax, and the barriers are the mean of its two interfaces'."}, "check_against_measurements": {"summary": "The barrier for holes was compared with five measured junctions (Schafranek et al., 2011; Treske et al., 2015; Baniecki et al., 2017; Kim et al., 2019; Hoffmann et al., 2026), which are too few for a verdict. Two of the five are photoemission values that their authors think 0.3 and 0.4 eV too small, and two more junctions were left out since laboratories disagree. Its mean error was 0.58 eV in a value, more than the measured values' mean size of 0.34 eV, and 0.43 eV in a change between two junctions, which beats predicting no change (0.73 eV) only through one of the five. Two barriers calculated as 1.1 eV were measured as 0.16 and 0.30 eV, and one calculated as −0.54 eV as 0.15 eV. HSE06, which hadn't been chosen beforehand, did better on the same five, with 0.37 eV in a value and 0.16 eV in a change. The barrier for electrons did worse than predicting no change, with a mean error of 1.2 eV on six junctions, whose values were derived from valence offsets and gaps, or from tunnelling fits that their authors call underestimates (Kim et al., 2017 and 2019; Cho et al., 2021). Alloys and the gaps are unchecked.", "properties": {"barrier for holes": {"bar": "missed, with too few cases, an error in a change of 0.43 eV, against a bar of 0.35 and 0.73 for predicting no change, and an error in a value of 0.58 eV, against a bar of 0.17", "least_change_taken_as_resolved": "0.75 eV"}}, "failed": {"barrier for electrons": "an error in a change of 0.83 eV, against a bar of 0.13 and 0.27 for predicting no change"}}, "warnings": "An alloy is one small ordered cell, the interfaces are undoped, and the atoms don't vibrate. Whether a layer could be grown, or would relax its strain, separate or take another structure, is untested. Each bulk layer keeps a centre of inversion, so a ferroelectric is calculated unpolarised. The superlattice's free planes can polarise. In five junctions with a titanate, barring their moves in the plane changed the r²SCAN line-up by up to 0.05 eV. Relaxed in the DFT code's r²SCAN, eleven alloys' lattice constants lay from 0.1% below to 0.8% above the interpolated ones, so an alloy's strains can be out by that much. Two B cations in equal amounts are in rock-salt order, whose gap may be far from a random alloy's. The layers share an AO plane at one interface and a BO₂ plane at the other, and the barriers are the mean of the two. Those planes leave no charge even where the cations' valences differ, so any electron gas is left out.", "definitions": "The barrier for electrons is the second layer's conduction edge less the first's, and that for holes is the first's valence edge less the second's. Of the four methods, the last is the result, and the only one that the check against measurements speaks of. The substrate only sets the lattice in the plane. Strain is positive under tension, against a lattice that in an alloy is interpolated linearly between calculated ones.", "barriers_from_the_first_layer_into_the_second_eV": {"r²SCAN": {"electrons": -1.52, "holes": 0.223}, "HSE06": {"electrons": -1.516, "holes": 0.431}, "dielectric-dependent hybrid": {"electrons": -1.496, "holes": 0.275}, "that hybrid with spin–orbit coupling": {"electrons": -1.084, "holes": 0.237}}, "calculated_alignment": "staggered (type II)", "layers": [{"material": "BiInO₃", "is_an_ordered_model_of_an_alloy": false, "strains_along_the_cell_vectors_in_the_plane_percent": [-1.88, -1.88], "principal_strains_in_the_plane_percent": [-1.88, -1.88], "strain_along_the_growth_percent": 2.1, "mean_bonds_A": {"In–O": 2.169}, "mean_B_O_B_angles_degrees": {"in the plane": 139.4, "across the plane": 140.3}, "electronic_permittivity_r2scan": 5.75, "share_of_exact_exchange": 0.174, "orbitals_of_the_edges_r2scan": {"valence": {"O 2p": 0.767, "In 4d": 0.006, "Bi 6s": 0.201, "Bi 6p": 0.016}, "conduction": {"O 2s": 0.16, "O 2p": 0.067, "In 5s": 0.264, "In 5p": 0.057, "Bi 6s": 0.02, "Bi 6p": 0.432}}, "gap_eV": {"r²SCAN": 3.152, "HSE06": 3.823, "dielectric-dependent hybrid": 3.955, "that hybrid with spin–orbit coupling": 3.551}, "structure_before_relaxing_A": {"symbols": ["O", "O", "O", "O", "O", "O", "O", "O", "O", "O", "O", "O", "In", "In", "In", "In", "Bi", "Bi", "Bi", "Bi"], "cell": [[5.683, 0.0, 0.0], [0.0, 5.683, 0.0], [0.0, 0.0, 8.284904]], "positions": [[1.278675, 1.562825, -0.207126], [4.120175, 1.278675, 0.207126], [1.562825, 4.404325, -0.207126], [4.404325, 4.120175, 0.207126], [0.284146, 0.0, 2.071226], [2.557354, 2.8415, 2.071226], [1.278675, 1.562825, 4.349578], [4.120175, 1.278675, 3.935326], [1.562825, 4.404325, 4.349578], [4.404325, 4.120175, 3.935326], [-0.284146, 0.0, 6.213678], [3.125646, 2.8415, 6.213678], [0.0, 0.0, 0.0], [2.8415, 2.8415, 0.0], [0.0, 0.0, 4.142452], [2.8415, 2.8415, 4.142452], [2.8415, 0.0, 2.071226], [0.0, 2.8415, 2.071226], [2.8415, 0.0, 6.213678], [0.0, 2.8415, 6.213678]]}, "structure_after_relaxing_A": {"symbols": ["O", "O", "O", "O", "O", "O", "O", "O", "O", "O", "O", "O", "In", "In", "In", "In", "Bi", "Bi", "Bi", "Bi"], "cell": [[5.683, 0.0, 0.0], [0.0, 5.683, 0.0], [0.0, 0.0, 8.363178]], "positions": [[1.014959, 1.785999, 7.857468], [3.856459, 1.055501, 0.505711], [1.826541, 4.627499, 7.857468], [4.668041, 3.897001, 0.505711], [0.725357, 0.208933, 2.090795], [2.116143, 3.050433, 2.090795], [1.014959, 1.785999, 4.6873], [3.856459, 1.055501, 3.675878], [1.826541, 4.627499, 4.6873], [4.668041, 3.897001, 3.675878], [4.957643, -0.208933, 6.272384], [3.566857, 2.632567, 6.272384], [0.0, -0.0, -0.0], [2.8415, 2.8415, -0.0], [0.0, -0.0, 4.181589], [2.8415, 2.8415, 4.181589], [2.90125, -0.220484, 2.090795], [-0.05975, 2.621016, 2.090795], [2.78175, 0.220484, 6.272384], [0.05975, 3.061984, 6.272384]]}}, {"material": "K₀.₅Ag₀.₅NbO₃", "is_an_ordered_model_of_an_alloy": true, "strains_along_the_cell_vectors_in_the_plane_percent": [1.43, 1.43], "principal_strains_in_the_plane_percent": [1.43, 1.43], "strain_along_the_growth_percent": -0.02, "mean_bonds_A": {"Nb–O": 2.0}, "mean_B_O_B_angles_degrees": {"in the plane": 179.9, "across the plane": 180.0}, "electronic_permittivity_r2scan": 6.26, "share_of_exact_exchange": 0.16, "orbitals_of_the_edges_r2scan": {"valence": {"O 2p": 0.849, "Ag 4d": 0.149}, "conduction": {"Nb 4d": 1.0}}, "gap_eV": {"r²SCAN": 1.855, "HSE06": 2.738, "dielectric-dependent hybrid": 2.734, "that hybrid with spin–orbit coupling": 2.705}, "structure_before_relaxing_A": {"symbols": ["O", "O", "O", "O", "O", "O", "O", "O", "O", "O", "O", "O", "Nb", "Nb", "Nb", "Nb", "K", "Ag", "K", "Ag"], "cell": [[5.683, 0.0, 0.0], [0.0, 5.683, 0.0], [0.0, 0.0, 7.856882]], "positions": [[1.278675, 1.562825, -0.196418], [4.120175, 1.278675, 0.196418], [1.562825, 4.404325, -0.196418], [4.404325, 4.120175, 0.196418], [0.284156, 0.0, 1.964221], [2.557344, 2.8415, 1.964221], [1.278675, 1.562825, 4.124859], [4.120175, 1.278675, 3.732023], [1.562825, 4.404325, 4.124859], [4.404325, 4.120175, 3.732023], [-0.284156, 0.0, 5.892662], [3.125656, 2.8415, 5.892662], [0.0, 0.0, 0.0], [2.8415, 2.8415, 0.0], [0.0, 0.0, 3.928441], [2.8415, 2.8415, 3.928441], [2.8415, 0.0, 1.964221], [0.0, 2.8415, 1.964221], [2.8415, 0.0, 5.892662], [0.0, 2.8415, 5.892662]]}, "structure_after_relaxing_A": {"symbols": ["O", "O", "O", "O", "O", "O", "O", "O", "O", "O", "O", "O", "Nb", "Nb", "Nb", "Nb", "K", "Ag", "K", "Ag"], "cell": [[5.683, 0.0, 0.0], [0.0, 5.683, 0.0], [0.0, 0.0, 7.922198]], "positions": [[1.419574, 1.421926, 7.922321], [4.263629, 1.422129, -0.000634], [1.419371, 4.260871, 7.922832], [4.263426, 4.261074, -0.000123], [-0.000475, 0.00043, 1.980549], [2.842163, 2.841161, 1.980549], [1.419574, 1.421926, 3.960975], [4.263629, 1.422129, 3.961733], [1.419371, 4.260871, 3.960465], [4.263426, 4.261074, 3.961222], [5.683475, -0.00043, 5.941648], [2.840837, 2.841839, 5.941648], [-0.0, 0.0, 0.0], [2.8415, 2.8415, 0.0], [-0.0, 0.0, 3.961099], [2.8415, 2.8415, 3.961099], [2.841508, 9e-06, 1.980549], [4.3e-05, 2.841559, 1.980549], [2.841492, -9e-06, 5.941648], [-4.3e-05, 2.841441, 5.941648]]}}], "superlattice": {"thicknesses_A": {"BiInO₃": 23.0, "K₀.₅Ag₀.₅NbO₃": 25.7}, "atoms_held": [1, 3, 6, 8, 11, 14, 17, 20, 23, 26, 29, 31, 34, 36, 39, 42, 45, 48, 51, 53, 56, 59, 63, 66, 70, 73, 76, 79, 82, 85, 89, 92, 95, 98, 102, 105, 108, 111, 115, 118], "structure_before_relaxing_A": {"symbols": ["O", "O", "O", "O", "O", "O", "O", "O", "O", "O", "O", "O", "O", "O", "O", "O", "O", "O", "O", "O", "O", "O", "O", "O", "O", "O", "O", "O", "O", "O", "O", "O", "O", "In", "In", "In", "In", "In", "In", "In", "In", "In", "In", "In", "Bi", "Bi", "Bi", "Bi", "Bi", "Bi", "Bi", "Bi", "Bi", "Bi", "Bi", "O", "O", "O", "O", "O", "O", "O", "O", "O", "O", "O", "O", "O", "O", "O", "O", "O", "O", "O", "O", "O", "O", "O", "O", "O", "O", "O", "O", "O", "O", "O", "O", "O", "O", "O", "O", "O", "O", "O", "Nb", "Nb", "Nb", "Nb", "Nb", "Nb", "Nb", "Nb", "Nb", "Nb", "Nb", "Nb", "Nb", "K", "K", "K", "Ag", "Ag", "Ag", "K", "K", "K", "K", "Ag", "Ag", "Ag"], "cell": [[5.683, 0.0, 0.0], [0.0, 5.683, 0.0], [0.0, 0.0, 48.745883]], "positions": [[1.014959, 1.785999, 48.240173], [1.014959, 1.785999, 7.857468], [1.014959, 1.785999, 16.220646], [3.856459, 1.055501, 8.868889], [3.856459, 1.055501, 17.232067], [1.826541, 4.627499, 48.240173], [1.826541, 4.627499, 7.857468], [1.826541, 4.627499, 16.220646], [4.668041, 3.897001, 8.868889], [4.668041, 3.897001, 17.232067], [0.725357, 0.208933, 2.090795], [0.725357, 0.208933, 10.453973], [0.725357, 0.208933, 18.817151], [2.116143, 3.050433, 2.090795], [2.116143, 3.050433, 10.453973], [2.116143, 3.050433, 18.817151], [1.014959, 1.785999, 4.6873], [1.014959, 1.785999, 13.050478], [1.014959, 1.785999, 21.413656], [3.856459, 1.055501, 3.675878], [3.856459, 1.055501, 12.039056], [3.856459, 1.055501, 20.402234], [1.826541, 4.627499, 4.6873], [1.826541, 4.627499, 13.050478], [1.826541, 4.627499, 21.413656], [4.668041, 3.897001, 3.675878], [4.668041, 3.897001, 12.039056], [4.668041, 3.897001, 20.402234], [4.957643, 5.474067, 6.272384], [4.957643, 5.474067, 14.635562], [3.566857, 2.632567, 6.272384], [3.566857, 2.632567, 14.635562], [3.566857, 2.632567, 22.99874], [0.0, 0.0, -0.0], [0.0, 0.0, 8.363178], [0.0, 0.0, 16.726356], [2.8415, 2.8415, 8.363178], [2.8415, 2.8415, 16.726356], [0.0, 0.0, 4.181589], [0.0, 0.0, 12.544767], [0.0, 0.0, 20.907945], [2.8415, 2.8415, 4.181589], [2.8415, 2.8415, 12.544767], [2.8415, 2.8415, 20.907945], [2.90125, 5.462516, 2.090795], [2.90125, 5.462516, 10.453973], [2.90125, 5.462516, 18.817151], [5.62325, 2.621016, 2.090795], [5.62325, 2.621016, 10.453973], [5.62325, 2.621016, 18.817151], [2.78175, 0.220484, 6.272384], [2.78175, 0.220484, 14.635562], [0.05975, 3.061984, 6.272384], [0.05975, 3.061984, 14.635562], [0.05975, 3.061984, 22.99874], [1.419574, 1.421926, 24.979412], [1.419574, 1.421926, 32.90161], [1.419574, 1.421926, 40.823808], [4.263629, 1.422129, 24.978655], [4.263629, 1.422129, 32.900853], [4.263629, 1.422129, 40.823051], [4.263629, 1.422129, 48.745249], [1.419371, 4.260871, 24.979923], [1.419371, 4.260871, 32.902121], [1.419371, 4.260871, 40.824319], [4.263426, 4.261074, 24.979166], [4.263426, 4.261074, 32.901364], [4.263426, 4.261074, 40.823562], [4.263426, 4.261074, 48.74576], [5.682525, 0.00043, 26.959838], [5.682525, 0.00043, 34.882036], [5.682525, 0.00043, 42.804234], [2.842163, 2.841161, 26.959838], [2.842163, 2.841161, 34.882036], [2.842163, 2.841161, 42.804234], [1.419574, 1.421926, 28.940264], [1.419574, 1.421926, 36.862462], [1.419574, 1.421926, 44.78466], [4.263629, 1.422129, 28.941022], [4.263629, 1.422129, 36.86322], [4.263629, 1.422129, 44.785418], [1.419371, 4.260871, 28.939754], [1.419371, 4.260871, 36.861952], [1.419371, 4.260871, 44.78415], [4.263426, 4.261074, 28.940511], [4.263426, 4.261074, 36.862709], [4.263426, 4.261074, 44.784907], [0.000475, 5.68257, 22.998739], [0.000475, 5.68257, 30.920937], [0.000475, 5.68257, 38.843135], [0.000475, 5.68257, 46.765333], [2.840837, 2.841839, 30.920937], [2.840837, 2.841839, 38.843135], [2.840837, 2.841839, 46.765333], [0.0, 0.0, 24.979289], [0.0, 0.0, 32.901487], [0.0, 0.0, 40.823685], [2.8415, 2.8415, 24.979289], [2.8415, 2.8415, 32.901487], [2.8415, 2.8415, 40.823685], [2.8415, 2.8415, 0.0], [0.0, 0.0, 28.940388], [0.0, 0.0, 36.862586], [0.0, 0.0, 44.784784], [2.8415, 2.8415, 28.940388], [2.8415, 2.8415, 36.862586], [2.8415, 2.8415, 44.784784], [2.841508, 9e-06, 26.959838], [2.841508, 9e-06, 34.882036], [2.841508, 9e-06, 42.804234], [4.3e-05, 2.841559, 26.959838], [4.3e-05, 2.841559, 34.882036], [4.3e-05, 2.841559, 42.804234], [2.841492, 5.682991, 22.998739], [2.841492, 5.682991, 30.920937], [2.841492, 5.682991, 38.843135], [2.841492, 5.682991, 46.765333], [5.682957, 2.841441, 30.920937], [5.682957, 2.841441, 38.843135], [5.682957, 2.841441, 46.765333]]}, "structure_after_relaxing_A": {"symbols": ["O", "O", "O", "O", "O", "O", "O", "O", "O", "O", "O", "O", "O", "O", "O", "O", "O", "O", "O", "O", "O", "O", "O", "O", "O", "O", "O", "O", "O", "O", "O", "O", "O", "In", "In", "In", "In", "In", "In", "In", "In", "In", "In", "In", "Bi", "Bi", "Bi", "Bi", "Bi", "Bi", "Bi", "Bi", "Bi", "Bi", "Bi", "O", "O", "O", "O", "O", "O", "O", "O", "O", "O", "O", "O", "O", "O", "O", "O", "O", "O", "O", "O", "O", "O", "O", "O", "O", "O", "O", "O", "O", "O", "O", "O", "O", "O", "O", "O", "O", "O", "O", "Nb", "Nb", "Nb", "Nb", "Nb", "Nb", "Nb", "Nb", "Nb", "Nb", "Nb", "Nb", "Nb", "K", "K", "K", "Ag", "Ag", "Ag", "K", "K", "K", "K", "Ag", "Ag", "Ag"], "cell": [[5.683, 0.0, 0.0], [0.0, 5.683, 0.0], [0.0, 0.0, 48.745883]], "positions": [[1.116923, 1.853993, 48.510681], [1.014959, 1.785999, 7.857468], [0.963315, 1.829684, 16.254081], [3.856459, 1.055501, 8.868889], [3.792098, 1.039749, 17.149865], [1.862023, 4.604195, 48.751908], [1.826541, 4.627499, 7.857468], [1.791215, 4.637276, 16.21898], [4.668041, 3.897001, 8.868889], [4.521919, 4.031933, 17.374805], [0.635619, 0.230573, 2.107469], [0.725357, 0.208933, 10.453973], [0.677796, 0.294778, 18.762969], [2.244849, 3.056448, 2.097735], [2.116143, 3.050433, 10.453973], [2.177357, 3.032737, 18.799296], [1.098895, 1.757404, 4.740855], [1.014959, 1.785999, 13.050478], [0.953403, 1.842729, 21.076648], [4.079887, 1.231038, 3.523643], [3.856459, 1.055501, 12.039056], [3.919028, 1.054498, 20.310305], [1.902386, 4.677041, 4.620549], [1.826541, 4.627499, 13.050478], [1.557602, 4.384799, 21.426843], [4.722145, 3.881578, 3.772108], [4.668041, 3.897001, 12.039056], [4.672354, 3.843056, 20.797713], [4.965721, 5.485674, 6.277638], [4.957643, 5.474067, 14.635562], [3.582661, 2.621101, 6.290503], [3.566857, 2.632567, 14.635562], [3.11646, 2.733287, 23.079748], [-0.014891, -0.024823, 0.039247], [0.0, 0.0, 8.363178], [-0.028573, 0.003359, 16.705671], [2.8415, 2.8415, 8.363178], [2.843911, 2.862416, 16.719291], [0.007002, 0.009522, 4.194728], [0.0, 0.0, 12.544767], [0.006971, 0.02667, 20.894068], [2.86802, 2.829452, 4.189339], [2.8415, 2.8415, 12.544767], [2.853551, 2.785627, 20.909364], [2.782412, 5.352107, 2.00186], [2.90125, 5.462516, 10.453973], [2.928122, 5.469964, 18.707065], [5.501816, 2.586394, 2.130453], [5.62325, 2.621016, 10.453973], [5.744813, 2.552932, 18.960755], [2.772952, 0.219101, 6.286783], [2.78175, 0.220484, 14.635562], [0.057047, 3.060989, 6.251017], [0.05975, 3.061984, 14.635562], [0.179836, 3.271585, 22.726449], [1.427483, 1.389332, 24.925622], [1.419574, 1.421926, 32.90161], [1.430683, 1.401081, 40.792282], [4.284502, 1.373137, 25.163031], [4.263629, 1.422129, 32.900853], [4.262764, 1.402039, 40.845436], [3.88936, 1.294569, 49.200583], [1.462339, 4.212843, 24.835708], [1.419371, 4.260871, 32.902121], [1.433205, 4.23841, 40.797528], [4.303986, 4.198549, 25.150859], [4.263426, 4.261074, 32.901364], [4.263472, 4.222723, 40.855546], [4.404483, 4.005812, 49.317724], [5.812316, -0.115698, 26.985472], [5.682525, 0.00043, 34.882036], [5.7485, -0.022988, 42.792149], [2.736364, 2.82898, 26.996703], [2.842163, 2.841161, 34.882036], [2.728914, 2.801949, 42.805572], [1.46127, 1.368334, 29.003006], [1.419574, 1.421926, 36.862462], [1.404221, 1.438567, 44.903131], [4.320954, 1.429273, 28.8799], [4.263629, 1.422129, 36.86322], [4.244979, 1.412141, 44.718752], [1.404123, 4.21459, 29.041484], [1.419371, 4.260871, 36.861952], [1.458756, 4.27235, 44.832697], [4.248731, 4.283873, 28.932663], [4.263426, 4.261074, 36.862709], [4.267093, 4.235811, 44.643268], [-0.223533, 5.505987, 23.095952], [-0.02297, 5.683864, 30.931616], [0.000475, 5.68257, 38.843135], [-0.155113, 5.540608, 46.697432], [2.921828, 2.817187, 30.93482], [2.840837, 2.841839, 38.843135], [3.115959, 2.883435, 46.825268], [0.016183, 0.166962, 25.048914], [0.0, 0.0, 32.901487], [0.015253, 0.17284, 40.844894], [2.906852, 2.969884, 24.979728], [2.8415, 2.8415, 32.901487], [2.84616, 2.987946, 40.792697], [2.723478, 2.827758, -0.05639], [-0.152634, -0.011622, 28.961308], [0.0, 0.0, 36.862586], [0.156792, 0.013447, 44.835614], [2.653089, 2.823226, 28.946031], [2.8415, 2.8415, 36.862586], [3.012709, 2.856783, 44.707609], [2.806344, 0.011427, 26.998803], [2.841508, 9e-06, 34.882036], [2.881474, 0.038629, 42.789443], [-0.068059, 2.914273, 27.039221], [4.3e-05, 2.841559, 34.882036], [0.087889, 2.965598, 42.785561], [2.876794, 5.795712, 23.044144], [2.805296, 5.672073, 30.946917], [2.841492, 5.682991, 38.843135], [2.902473, 5.730366, 46.705496], [5.583054, 2.840789, 30.96971], [5.682957, 2.841441, 38.843135], [5.675142, 2.904417, 46.70251]]}}, "run_times": ["r²SCAN relaxation of a strained layer in the DFT code, 4 runs (20 atoms): 30 to 53 s each on 16 vCPUs (AMD EPYC, Intel Xeon).", "r²SCAN bands and permittivity of a strained layer in the DFT code, 2 runs (20 atoms): 80 s each on 16 vCPUs (AMD EPYC).", "r²SCAN, HSE06, dielectric-dependent hybrid and spin–orbit levels of a strained layer in the DFT code, 2 runs (20 atoms): 115 to 362 s each on 16 vCPUs (AMD EPYC, Intel Xeon).", "r²SCAN relaxation of the superlattice (120 atoms): 651 s on 16 vCPUs (Intel Xeon)."]}